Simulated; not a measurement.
{"formula": "VMnSi4", "space_group": "C2/m", "property": "orbital make-up of the electronic states", "method": {"name": "r²SCAN, with Löwdin's projections of the states", "program": "our DFT code", "known_error": "In our tests on 61 crystals, our DFT code and VASP agreed within 0.05 eV on a centre and 1 point on a share nine times in ten, but another choice of orbitals often changes a share by 10 to 60% of itself, and typically moves a centre by 0.1 eV, or by 0.3 for an early metal's d and 0.7 for a metal's p."}, "notes": ["Our DFT code projects the states on free atoms' orbitals, made orthogonal by Löwdin's method, and our own script averages over energy, so counts and shares are approximate.", "A shell's centre is the mean energy of the middle 80% of its filled states, over all its element's atoms, and its marks are the means around their 10% and 90% points. Its count includes its share of the bonds, so a formally empty shell has one too.", "Energies are from the Fermi level, and states are counted down to −12 eV, or −17 for V 3d and Si 3p. A shell may have gaps between its marks, so its centre is a mean and needn't be a level. Weight in a distant band can pull a mark far out, and the centre too.", "Densities of states are of both spins, and are converged to about 5%, except beside narrow peaks and in dips. Those at the Fermi level are averaged over about 0.1 eV, so beside a steep edge they take in its tail.", "The rest of the states lies in shells that aren't named, such as most elements' outer s, or in no orbital, as between the atoms. Most metals' empty p shells aren't projected on, so their neighbours' counts and shares take in part of that weight.", "The remaining notes are on the crystal's structure and ground state.", "r²SCAN can give a metal moments that are too large, or that the real one lacks, and can choose the wrong order."], "values": {"filled_shells": {"V 3d": {"electrons_per_atom": 4.3, "centre_eV": -1.93, "lower_mark_eV": -5.9, "upper_mark_eV": -0.4}, "Mn 3d": {"electrons_per_atom": 6.2, "centre_eV": -2.04, "lower_mark_eV": -4.8, "upper_mark_eV": -0.5}, "Si 3p": {"electrons_per_atom": 2.8, "centre_eV": -4.91, "lower_mark_eV": -10.4, "upper_mark_eV": -1.5}}, "states_at_the_fermi_level_per_eV_per_atom": 0.31, "mean_states_per_eV_per_atom_in_ranges_from_the_fermi_level": {"−1.5 to 0 eV": 0.56, "−0.3 to 0 eV": 0.38, "0 to 0.3 eV": 0.28, "0 to 1.5 eV": 0.25}, "shares_at_the_fermi_level_percent": {"V 3d": 42, "Mn 3d": 39, "Si 3p": 15, "the rest": 5}, "states_at_the_fermi_level_per_eV_per_atom_of_its_element": {"V 3d": 0.78, "Mn 3d": 0.72, "Si 3p": 0.068}}, "structure": {"cell": {"a": 8.112, "b": 3.128, "c": 6.086, "beta": 112.01}, "sites": [["V", "2a", 0, 0, 0], ["Mn", "2c", 0, 0, 0.5], ["Si", "4i", 0.3349, 0, 0.1721], ["Si", "4i", 0.3381, 0, 0.6649]], "relaxed_in": "r²SCAN", "starting_structure": "a calculated one from the Alexandria database"}, "ground_state": {"method": "r²SCAN", "program": "our DFT code", "energy_above_hull_meV_per_atom": 39, "magnetic_order": "ferromagnetic"}, "notes_on_the_results": {"notes": ["Within 1.5 eV of the Fermi level the density of states, per eV and atom and averaged over about 0.1 eV, is highest (1.01) at the lower end of that range. Within 1.5 eV of the Fermi level it is lowest (0.10) at +0.65 eV."]}, "run_times": {"this_property": ["Our DFT code, r²SCAN single point with density of states (6 atoms, 1,008 k-points, 6,348-point k-mesh for the density of states, spin-polarised): 52 s on 16 vCPUs (AMD EPYC)."]}}